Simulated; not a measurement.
{"title": "First ligand exchange, on α-cristobalite SiO₂(101) with 4.9 single silanols per nm²: YCp₃ binds at O–H and loses Cp as CpH", "sort": "first ligand exchange", "process": "Steps of this sort occur in a precursor's half-cycle of atomic layer deposition. These molecules and this surface are one of many combinations that were calculated for comparison, and need not be a working process.", "equation": "O–H* + YCp₃ → O–Y(C₅H₅)₂* + CpH", "notation": "A star marks what is bound to the surface. Cp is cyclopentadienyl.", "surface": "α-cristobalite SiO₂(101) with 4.9 single silanols per nm²", "molecules": ["YCp₃, tris(cyclopentadienyl)yttrium", "CpH, cyclopentadiene"], "series": [{"series": "on several surfaces: YCp₃ binds at X–H and loses Cp as CpH", "what_changes": "the surface", "here": "α-cristobalite SiO₂(101) with 4.9 single silanols per nm²"}, {"series": "on α-cristobalite SiO₂(101) with 4.9 single silanols per nm²: M(C₅H₅)₃ binds at O–H and loses Cp as CpH", "what_changes": "the central atom M", "here": "Y"}, {"series": "on α-cristobalite SiO₂(101) with 4.9 single silanols per nm²: YL₃ binds at O–H and loses L as HL", "what_changes": "the ligand L", "here": "Cp"}], "method": {"slab": "The slab was cut from the bulk crystal, with two sheets of tetrahedra. Its lowest layers are held at the bulk's places, and their cut bonds are capped with H. Its top was annealed with the learned potential PET-MAD-S 1.6, and r²SCAN+rVV10 then chose among several forms. The cell has r²SCAN+rVV10's own lattice constants. For this record DFT relaxed all but the 40 held atoms of the slab's 112 (Si₃₂H₁₆O₆₄), in a periodic cell of 12.86 by 12.86 Å at 99° (1.63 nm²) that is 27.5 Å high.", "dft": "Plane-wave PAW DFT in our DFT code, with a cutoff of 540 eV (around which the plane waves fade out), the Γ point alone, Gaussian smearing of 0.01 eV and a dipole correction. Each gas is one molecule in a box, at the same cutoff. Structures were converged on r²SCAN+rVV10's own forces, to 0.03 eV/Å unless a doubt says otherwise, by our optimiser, in which a learned potential only chooses the next point. Each energy is then a single point with a search for lower electronic states, magnetic ones included. The values in HSE06-D3(BJ), rev-vdW-DF2, RPBE and ωB97M-V are such single points on r²SCAN+rVV10's structures, and not those methods' own minima or saddles. RPBE has no dispersion term, so can put a state that dispersion binds, as it does a large adsorbed molecule, far too high.", "search": "Paths were searched with the potential PET-MAD (PET-MAD-S 1.6, learned from r²SCAN without spin), with D3(BJ) added. From 16 choices of reacting atoms it relaxed 250 poses with the bonds half made, tried to climb from 34 of them to saddles, and drove the bonds from 20 other starts, and found 51 paths, repeats included. The choices were of these sorts: at an OH bonded to one Si, with that group's own hydrogen; at an OH bonded to one Si, with the proton of a neighbour, an OH bonded to one Si; at an OH bonded to one Si, with that group's own hydrogen, from a start that also touches an OH bonded to one Si. A second learned potential made 188 further searches for saddles and relaxed 200 poses of the adsorbed gas. 10 of the lowest paths were then tried in DFT. The record gives one that runs downhill from the gas if there is one, and otherwise the lowest, preferring those without side reactions. Each saddle has a negative curvature in DFT, and was followed down on both sides. A lower path, or another reaction altogether, may exist. Any barrier between the gas and the path's start wasn't searched for in DFT.", "zero_point_terms": "They are harmonic, from the vibrations of 14 atoms at and around the reacting bonds, with all the others held. Each is for r²SCAN+rVV10's own states, and needn't suit a method whose value is between others. None is given for a value whose free molecule isn't wholly among those atoms.", "warnings": "The optimiser's points go through the program's interface for dynamics, which can warn of a trajectory's energy whenever the search jumps to an unrelated structure. A real change of electronic state at a given structure shows against its single point, and is then listed as a doubt."}, "known_errors": ["This sort of step missed our check against measurements. Against 4 measured apparent activation energies, of silanes with silica's OH and of water with Al–CH₃, with zero-point terms added, r²SCAN+rVV10 was off by 0.27 eV on average (31% of their mean size), and too low in 2. On the same structures the error was 0.26 eV (30%) in HSE06-D3(BJ), 0.28 eV (33%) in rev-vdW-DF2, 0.48 eV (56%) in RPBE. Of 5 differences over 0.3 eV between those cases, r²SCAN+rVV10 had the right sign in 3, and was off by 0.45 eV (55%) on average. One reference was measured in supercritical CO₂, and one is our slope through two measured rates. No barrier of a metal precursor, or on a nitride, was checked. As a rough test of energies, one molecule's ligand exchanges in r²SCAN+rVV10 released this share of a whole cycle's measured heat, which includes the film's condensation: 72% for Al₂O₃.", "In 97 random steps of this kind, searched with one potential, a second search with twice the tries found a path more than 0.1 eV lower, or one with no barrier, in 16, where barriers averaged 0.9 eV. Three slower ones hadn't ended, and neither search can find a mechanism that wasn't among its routes.", "On our structures, mostly of non-metals, VASP's single points repeated 133 of r²SCAN+rVV10's barriers to 0.008 eV on average (1% of their mean size), and 159 reaction energies to 0.012 eV (1%). A finer k-mesh moved such values by under 0.01 eV on average (under 1%), and by 0.17 eV at most.", "Energies are electronic ones, extrapolated to no smearing, with no zero-point, thermal or entropy terms and no spin–orbit coupling. They hold for this slab and coverage, and the slab's size wasn't varied for this case."], "reacting_bonds": {"site_and_mechanism": "at an OH bonded to one Si, with that group's own hydrogen", "bonds_to_form": ["H109–C124", "Y113–O105"], "bonds_to_break": ["O105–H109"], "bonds_free_to_break_or_stay": ["Y113–C124", "Y113–C125", "Y113–C126", "Y113–C127", "Y113–C128"]}, "outcome": "One saddle was found on the path. The path's largest rise is from the path's start to the products apart.", "values": [{"quantity": "barrier", "definition": "The energy of the saddle less that of the path's start.", "eV": {"r²SCAN+rVV10": 0.67, "HSE06-D3(BJ)": 0.72, "rev-vdW-DF2": 0.59, "RPBE": 0.66, "ωB97M-V": 0.86}, "agreement": "The slab's 4 methods with dispersion span 0.27 eV, or 40% of r²SCAN+rVV10's value.", "zero_point_term_to_add_eV": {"r²SCAN+rVV10": -0.15}}, {"quantity": "saddle's energy from the gas", "definition": "The energy of the saddle less that of the reactants apart. It's negative where the saddle lies below the gas's level.", "eV": {"r²SCAN+rVV10": -0.81, "HSE06-D3(BJ)": -0.77, "rev-vdW-DF2": -0.7, "RPBE": 0.78, "ωB97M-V": -0.67}, "agreement": "The slab's 4 methods with dispersion agree on the sign, and span 0.14 eV, or 17% of r²SCAN+rVV10's value. RPBE, without dispersion, has the opposite sign to r²SCAN+rVV10."}, {"quantity": "reverse barrier", "definition": "The energy of the saddle less that of the path's end.", "eV": {"r²SCAN+rVV10": 0.62, "HSE06-D3(BJ)": 0.74, "rev-vdW-DF2": 0.64, "RPBE": 0.9, "ωB97M-V": 0.83}, "agreement": "The slab's 4 methods with dispersion span 0.21 eV, or 34% of r²SCAN+rVV10's value.", "zero_point_term_to_add_eV": {"r²SCAN+rVV10": -0.13}}, {"quantity": "largest rise", "definition": "Each method's own largest rise from one state to a later one, between the reactants and the products, among the states that it calculated. In r²SCAN+rVV10 it's from the path's start to the products apart.", "eV": {"r²SCAN+rVV10": 0.78, "HSE06-D3(BJ)": 0.72, "rev-vdW-DF2": 0.66, "RPBE": 0.78, "ωB97M-V": 0.86}, "agreement": "The slab's 4 methods with dispersion span 0.20 eV, or 26% of r²SCAN+rVV10's value.", "zero_point_term_to_add_eV": {"r²SCAN+rVV10": -0.06}}, {"quantity": "adsorption energy", "definition": "The energy of the path's start less that of the reactants apart. It's negative where the gas binds, before it reacts. Only places near the reacting sites were searched.", "eV": {"r²SCAN+rVV10": -1.48, "HSE06-D3(BJ)": -1.5, "rev-vdW-DF2": -1.29, "RPBE": 0.12, "ωB97M-V": -1.53}, "agreement": "The slab's 4 methods with dispersion agree on the sign, and span 0.24 eV, or 16% of r²SCAN+rVV10's value. RPBE, without dispersion, has the opposite sign to r²SCAN+rVV10."}, {"quantity": "reaction energy", "definition": "The energy of the products apart less that of the reactants apart. It's negative where the step releases energy. The surface after was relaxed from this path's end, and may not be in its lowest form.", "eV": {"r²SCAN+rVV10": -0.7, "HSE06-D3(BJ)": -0.84, "rev-vdW-DF2": -0.68, "RPBE": -0.08, "ωB97M-V": -0.77}, "agreement": "The slab's 4 methods with dispersion agree on the sign, and span 0.16 eV, or 23% of r²SCAN+rVV10's value. RPBE, without dispersion, has the same sign as r²SCAN+rVV10."}, {"quantity": "reaction energy to the lowest product found", "definition": "The same equation's energy, to the lowest product of a separate search over sites and conformers, which a learned potential proposed and DFT relaxed. No path to that product was calculated. This case's series take this value. Its route or site, before it relaxed: at an OH bonded to one Si, with that group's own hydrogen, from a start that also touches an OH bonded to one Si. In it O98 is bonded to Si74 and Y113; O105 is bonded to H109, Si81 and Y113.", "eV": {"r²SCAN+rVV10": -1.05, "HSE06-D3(BJ)": -1.1, "rev-vdW-DF2": -1.03, "RPBE": -0.34, "ωB97M-V": -1.14}, "agreement": "The slab's 4 methods with dispersion agree on the sign, and span 0.11 eV, or 10% of r²SCAN+rVV10's value. RPBE, without dispersion, has the same sign as r²SCAN+rVV10."}, {"quantity": "reaction energy before anything leaves", "definition": "The energy of the path's end less that of the reactants apart.", "eV": {"r²SCAN+rVV10": -1.44, "HSE06-D3(BJ)": -1.51, "rev-vdW-DF2": -1.34, "RPBE": -0.12, "ωB97M-V": -1.5}, "agreement": "The slab's 4 methods with dispersion agree on the sign, and span 0.17 eV, or 12% of r²SCAN+rVV10's value. RPBE, without dispersion, has the same sign as r²SCAN+rVV10."}, {"quantity": "desorption energy of what leaves", "definition": "The energy of the products apart less that of the path's end. It includes the surface's relaxation afterwards, and no barrier to it was searched for.", "eV": {"r²SCAN+rVV10": 0.74, "HSE06-D3(BJ)": 0.68, "rev-vdW-DF2": 0.66, "RPBE": 0.04, "ωB97M-V": 0.73}, "agreement": "The slab's 4 methods with dispersion agree on the sign, and span 0.08 eV, or 11% of r²SCAN+rVV10's value. RPBE, without dispersion, has the same sign as r²SCAN+rVV10.", "zero_point_term_to_add_eV": {"r²SCAN+rVV10": -0.04}}], "rate_constants": {"about": "log₁₀ of rates in s⁻¹ over one saddle at one site, by harmonic transition-state theory. Each takes its method's energies, and r²SCAN+rVV10's quantum vibrations of the atoms that the zero-point terms cover, with those under 50 cm⁻¹ raised to that. The spread is that of the methods with dispersion. It isn't the whole error, since tunnelling, other paths, anharmonic motion and the other atoms' entropy are left out. None is given where a barrier is too low for the theory, or from a molecule that the method binds by under 3kT. They haven't been checked against measurements, and aren't rates of growth or etching.", "tables": [{"of": "From the path's start over the saddle. The molecule can desorb instead, so this doesn't rank gases by how readily they react. The products lie above this saddle, so the whole step can be far slower.", "rates": [{"celsius": 100, "log10_per_second": {"r²SCAN+rVV10": 5.6, "HSE06-D3(BJ)": 4.8, "rev-vdW-DF2": 6.6, "RPBE": null, "ωB97M-V": 2.9}, "spread_in_decades": 3.7}, {"celsius": 200, "log10_per_second": {"r²SCAN+rVV10": 7.1, "HSE06-D3(BJ)": 6.5, "rev-vdW-DF2": 7.9, "RPBE": null, "ωB97M-V": 5.0}, "spread_in_decades": 2.9}, {"celsius": 300, "log10_per_second": {"r²SCAN+rVV10": 8.1, "HSE06-D3(BJ)": 7.6, "rev-vdW-DF2": 8.8, "RPBE": null, "ωB97M-V": 6.4}, "spread_in_decades": 2.4}, {"celsius": 400, "log10_per_second": {"r²SCAN+rVV10": 8.8, "HSE06-D3(BJ)": 8.4, "rev-vdW-DF2": 9.4, "RPBE": null, "ωB97M-V": 7.3}, "spread_in_decades": 2.1}]}, {"of": "Backwards from the path's end over the saddle. The molecule can desorb instead, so this doesn't rank gases by how readily they react.", "rates": [{"celsius": 100, "log10_per_second": {"r²SCAN+rVV10": 5.4, "HSE06-D3(BJ)": 3.9, "rev-vdW-DF2": 5.2, "RPBE": null, "ωB97M-V": 2.6}, "spread_in_decades": 2.8}, {"celsius": 200, "log10_per_second": {"r²SCAN+rVV10": 6.9, "HSE06-D3(BJ)": 5.6, "rev-vdW-DF2": 6.7, "RPBE": null, "ωB97M-V": 4.6}, "spread_in_decades": 2.3}, {"celsius": 300, "log10_per_second": {"r²SCAN+rVV10": 7.8, "HSE06-D3(BJ)": 6.8, "rev-vdW-DF2": 7.6, "RPBE": null, "ωB97M-V": 5.9}, "spread_in_decades": 1.9}, {"celsius": 400, "log10_per_second": {"r²SCAN+rVV10": 8.5, "HSE06-D3(BJ)": 7.6, "rev-vdW-DF2": 8.3, "RPBE": null, "ωB97M-V": 6.9}, "spread_in_decades": 1.6}]}]}, "states": {"about": "All of these are r²SCAN+rVV10's, unless a key names another method. An atom's number is its place in the cell, and a bonded neighbour is any atom within about 1.3 times the sum of the covalent radii, which at a saddle can be a mere contact. Energies count from the surface before the step, with any arriving gas far away. An imaginary wavenumber is from DFT's curvature along a direction that the optimiser's model gave, so its size is a lower limit. Stiff vibrations are the harmonic ones above 1300 cm⁻¹, of the atoms around the reacting bonds alone. A slab's gap and edges are those of the whole thin slab at its k-points, surface states and underside included, so they aren't the material's own. Where a molecule has no bound empty level, its LUMO is a state of its box. The dipole is the whole cell's, and is positive where its positive end is on top.", "in_order": [{"state": "the surface before the step", "is": "a minimum", "lengths_Å": {"O105–H109": 0.96}, "stiff_vibrations_per_cm": [3799], "bonded_neighbours_Å": {"O105": "H109 0.96, Si81 1.63", "H109": "O105 0.96"}, "bader_charges_e": {"O105": -1.45, "H109": 0.62}, "gap_eV": {"r²SCAN+rVV10": 6.72, "HSE06-D3(BJ)": 7.77}, "band_edges_from_the_vacuum_eV": {"r²SCAN+rVV10": {"highest_filled": -8.31, "lowest_empty": -1.59}, "HSE06-D3(BJ)": {"highest_filled": -9.17, "lowest_empty": -1.4}}, "dipole_e_Å": -0.08}, {"state": "the arriving gas", "is": "a molecule of YC₁₅H₁₅", "lengths_Å": {"Y113–C124": 2.68, "Y113–C125": 2.66, "Y113–C126": 2.66, "Y113–C127": 2.68, "Y113–C128": 2.72}, "bonded_neighbours_Å": {"Y113": "15 C at 2.66 to 2.72", "C124": "H129 1.08, C128 1.41, C125 1.42, Y113 2.68", "C125": "H130 1.08, C126 1.41, C124 1.42, Y113 2.66", "C126": "H131 1.08, C125 1.41, C127 1.42, Y113 2.66", "C127": "H132 1.08, C128 1.41, C126 1.42, Y113 2.68", "C128": "H133 1.08, C127 1.41, C124 1.41, Y113 2.72"}, "bader_charges_e": {"Y113": 1.96, "C124": -0.17, "C125": -0.15, "C126": -0.15, "C127": -0.17, "C128": -0.12}, "homo_lumo_gap_eV": {"r²SCAN+rVV10": 2.79, "HSE06-D3(BJ)": 3.49}}, {"state": "the path's start", "is": "a minimum", "energy_eV": -1.48, "lengths_Å": {"H109–C124": 2.41, "Y113–O105": 2.48, "O105–H109": 0.97, "Y113–C124": 2.76, "Y113–C125": 2.74, "Y113–C126": 2.67, "Y113–C127": 2.67, "Y113–C128": 2.71}, "bonded_neighbours_Å": {"O105": "H109 0.97, Si81 1.64, Y113 2.48", "H109": "O105 0.97", "Y113": "O105 2.48, 15 C at 2.67 to 2.78", "C124": "H129 1.08, C125 1.40, C128 1.42, Y113 2.76", "C125": "H130 1.08, C124 1.40, C126 1.41, Y113 2.74", "C126": "H131 1.08, C125 1.41, C127 1.41, Y113 2.67", "C127": "H132 1.08, C128 1.41, C126 1.41, Y113 2.67", "C128": "H133 1.08, C127 1.41, C124 1.42, Y113 2.71"}, "bader_charges_e": {"O105": -1.47, "H109": 0.64, "Y113": 1.99, "C124": -0.16, "C125": -0.12, "C126": -0.17, "C127": -0.14, "C128": -0.16, "sum over the atoms from the gas": 0.05}, "gap_eV": {"r²SCAN+rVV10": 3.4, "HSE06-D3(BJ)": 4.0}, "dipole_e_Å": -0.12}, {"state": "the saddle", "is": "a saddle", "energy_eV": -0.81, "lengths_Å": {"H109–C124": 1.34, "Y113–O105": 2.28, "O105–H109": 1.31, "Y113–C124": 2.94, "Y113–C125": 2.9, "Y113–C126": 2.8, "Y113–C127": 2.82, "Y113–C128": 2.93}, "angles_deg": {"O105–H109–C124": 164, "Y113–C124–H109": 55, "H109–O105–Y113": 81, "C124–Y113–O105": 59, "C125–Y113–O105": 80, "C126–Y113–O105": 105, "C127–Y113–O105": 101, "C128–Y113–O105": 74}, "imaginary_wavenumber_per_cm": 1049, "bonded_neighbours_Å": {"O105": "Si81 1.60, Y113 2.28", "H109": "C124 1.34, Y113 2.43", "Y113": "O105 2.28, H109 2.43, 15 C at 2.64 to 2.94", "C124": "H129 1.09, H109 1.34, C125 1.44, C128 1.45, Y113 2.94", "C125": "H130 1.08, C126 1.38, C124 1.44, Y113 2.90", "C126": "H131 1.08, C125 1.38, C127 1.44, Y113 2.80", "C127": "H132 1.08, C128 1.38, C126 1.44, Y113 2.82", "C128": "H133 1.08, C127 1.38, C124 1.45, Y113 2.93"}, "bader_charges_e": {"O105": -1.52, "H109": 0.43, "Y113": 2.04, "C124": -0.24, "C125": -0.09, "C126": -0.15, "C127": -0.13, "C128": -0.1}, "gap_eV": {"r²SCAN+rVV10": 3.18, "HSE06-D3(BJ)": 3.9}, "dipole_e_Å": 0.43}, {"state": "the path's end", "is": "a minimum", "energy_eV": -1.44, "lengths_Å": {"H109–C124": 1.1, "Y113–O105": 2.12, "O105–H109": 2.65, "Y113–C124": 3.77, "Y113–C125": 2.97, "Y113–C126": 2.88, "Y113–C127": 3.64, "Y113–C128": 4.09}, "bonded_neighbours_Å": {"O105": "Si81 1.58, Y113 2.12", "H109": "C124 1.10", "Y113": "O105 2.12, 12 C at 2.61 to 2.97", "C124": "H129 1.10, H109 1.10, C125 1.49, C128 1.49", "C125": "H130 1.08, C126 1.36, C124 1.49, Y113 2.97", "C126": "H131 1.09, C125 1.36, C127 1.46, Y113 2.88", "C127": "H132 1.08, C128 1.35, C126 1.46", "C128": "H133 1.08, C127 1.35, C124 1.49"}, "bader_charges_e": {"O105": -1.56, "H109": 0.12, "Y113": 2.04, "C124": 0.01, "C125": -0.1, "C126": -0.14, "C127": -0.04, "C128": -0.03}, "gap_eV": {"r²SCAN+rVV10": 3.28, "HSE06-D3(BJ)": 4.07}, "dipole_e_Å": 0.64}, {"state": "the surface after the step", "is": "a minimum", "lengths_Å": {"Y113–O105": 2.17}, "bonded_neighbours_Å": {"O105": "Si81 1.58, Y113 2.17", "Y113": "O105 2.17, O85 2.67, 10 C at 2.61 to 2.67, Si81 3.02"}, "bader_charges_e": {"O105": -1.57, "Y113": 2.05}, "gap_eV": {"r²SCAN+rVV10": 3.92, "HSE06-D3(BJ)": 4.71}, "band_edges_from_the_vacuum_eV": {"r²SCAN+rVV10": {"highest_filled": -5.82, "lowest_empty": -1.9}, "HSE06-D3(BJ)": {"highest_filled": -6.24, "lowest_empty": -1.53}}, "dipole_e_Å": 0.21, "other_bonds_since_the_reactants": "O85–Y113 formed"}, {"state": "the leaving gas", "is": "a molecule of C₅H₆", "lengths_Å": {"H109–C124": 1.1}, "bonded_neighbours_Å": {"H109": "C124 1.10", "C124": "H129 1.10, H109 1.10, C128 1.50, C125 1.50", "C125": "H130 1.08, C126 1.35, C124 1.50", "C126": "H131 1.08, C125 1.35, C127 1.46", "C127": "H132 1.08, C128 1.35, C126 1.46", "C128": "H133 1.08, C127 1.35, C124 1.50"}, "bader_charges_e": {"H109": 0.03, "C124": 0.02, "C125": -0.05, "C126": -0.04, "C127": -0.04, "C128": -0.05}, "homo_lumo_gap_eV": {"r²SCAN+rVV10": 4.15, "HSE06-D3(BJ)": 5.0}}]}, "structures": {"about": "Positions in Å of the reacting groups and the atoms that hold them, with the vacuum along +z. The slab is periodic in its plane, so two bonded atoms may be printed a cell apart. The minima and saddles are r²SCAN+rVV10's.", "the path's start": "Si81 5.09 12.23 12.75; O105 5.10 11.59 14.26; H109 4.71 10.71 14.37; Y113 5.76 12.36 16.52; C114 4.25 14.36 15.44; C115 5.06 15.05 16.35; C116 4.73 14.62 17.66; C117 3.66 13.70 17.55; C118 3.37 13.51 16.19; H119 4.27 14.47 14.37; H120 5.82 15.77 16.10; H121 5.17 14.98 18.58; H122 3.17 13.21 18.38; H123 2.66 12.81 15.78; C124 4.56 9.87 16.63; C125 4.01 10.60 17.69; C126 5.03 10.88 18.62; C127 6.22 10.29 18.14; C128 5.94 9.68 16.90; H129 4.02 9.46 15.79; H130 2.97 10.90 17.77; H131 4.92 11.41 19.56; H132 7.18 10.30 18.64; H133 6.65 9.15 16.28; C134 8.44 11.71 16.35; C135 8.33 12.64 17.41; C136 7.97 13.89 16.86; C137 7.83 13.72 15.46; C138 8.11 12.36 15.15; H139 8.70 10.66 16.45; H140 8.53 12.45 18.45; H141 7.82 14.80 17.41; H142 7.50 14.48 14.77; H143 8.08 11.91 14.17", "the saddle": "Si81 5.09 12.26 12.84; O105 5.09 11.72 14.34; H109 4.62 10.77 15.11; Y113 5.73 12.53 16.37; C114 4.27 14.56 15.41; C115 5.13 15.18 16.33; C116 4.79 14.73 17.63; C117 3.69 13.85 17.51; C118 3.38 13.72 16.14; H119 4.29 14.69 14.34; H120 5.90 15.89 16.08; H121 5.25 15.05 18.55; H122 3.18 13.35 18.32; H123 2.64 13.05 15.71; C124 4.39 9.93 16.12; C125 3.72 10.62 17.20; C126 4.61 10.79 18.24; C127 5.85 10.16 17.88; C128 5.71 9.61 16.62; H129 3.86 9.27 15.44; H130 2.69 10.97 17.17; H131 4.41 11.28 19.18; H132 6.74 10.12 18.49; H133 6.48 9.10 16.07; C134 8.33 11.68 16.40; C135 8.20 12.57 17.48; C136 7.97 13.86 16.96; C137 7.92 13.76 15.55; C138 8.15 12.40 15.20; H139 8.52 10.61 16.46; H140 8.31 12.33 18.53; H141 7.84 14.77 17.53; H142 7.71 14.57 14.86; H143 8.15 11.99 14.21", "the path's end": "Si81 5.08 12.27 12.86; O105 5.04 11.69 14.33; H109 3.93 9.52 15.36; Y113 5.74 12.60 16.12; C114 4.26 14.65 15.40; C115 5.26 15.21 16.24; C116 5.02 14.76 17.55; C117 3.89 13.91 17.53; C118 3.42 13.85 16.20; H119 4.19 14.80 14.33; H120 6.03 15.89 15.92; H121 5.60 15.02 18.43; H122 3.45 13.42 18.39; H123 2.61 13.23 15.84; C124 3.90 9.32 16.44; C125 3.87 10.58 17.24; C126 4.96 10.61 18.05; C127 5.75 9.39 17.84; C128 5.13 8.63 16.92; H129 2.99 8.73 16.60; H130 3.06 11.29 17.21; H131 5.19 11.37 18.79; H132 6.67 9.17 18.35; H133 5.46 7.67 16.54; C134 8.08 11.28 16.23; C135 8.02 12.02 17.44; C136 8.08 13.39 17.12; C137 8.15 13.51 15.71; C138 8.18 12.20 15.16; H139 8.07 10.21 16.13; H140 7.98 11.61 18.43; H141 8.06 14.22 17.82; H142 8.15 14.44 15.15; H143 8.20 11.94 14.11"}, "run_times": ["search for the step's paths with the learned potential PET-MAD and D3(BJ) (143 atoms): 9,246 s on 16 vCPUs (AMD EPYC).", "first guesses at the step's saddles with the learned potential PET-MAD and D3(BJ) (143 atoms): 777 s on 16 vCPUs (AMD EPYC).", "searches for saddles and their ends with a learned potential, and not DFT, 3 runs (143 atoms): 41 to 368 s each on one shared H100.", "turning groups about their bonds, with no energies: 2 s on 4 vCPUs (AMD EPYC).", "relaxations with a learned potential, and not DFT, 2 runs (132 to 143 atoms): 43 to 56 s each on one shared H100.", "checks of the proposed structures with the learned potential PET-MAD and D3(BJ), 2 runs (143 atoms): 114 to 514 s each on 8 vCPUs (AMD EPYC).", "r²SCAN+rVV10 relaxation in our DFT code, with the learned potential PET-MAD choosing the steps, 10 runs (112 to 143 atoms): 40 to 192 s each on 16 vCPUs (AMD EPYC, Intel Xeon).", "r²SCAN+rVV10 single point in our DFT code, with a search for lower electronic states, 13 runs (112 to 143 atoms): 43 to 316 s each on 16 vCPUs (AMD EPYC, Intel Xeon, Intel Xeon 6975P-C).", "r²SCAN+rVV10 relaxation of a molecule in our DFT code, with the learned potential PET-MAD choosing the steps (31 atoms): 23 s on 16 vCPUs (AMD EPYC).", "r²SCAN+rVV10 single point of a molecule in our DFT code, with a search for lower electronic states (31 atoms): 37 s on 16 vCPUs (AMD EPYC).", "r²SCAN+rVV10 search for saddles and their ends in our DFT code, with the learned potential PET-MAD choosing the steps (143 atoms): 4,521 s on 16 vCPUs (Intel Xeon).", "search for the lowest product with the learned potential PET-MAD and D3(BJ) (143 atoms): 483 s on 16 vCPUs (Intel Xeon).", "r²SCAN+rVV10 relaxation of a molecule in our DFT code, with the learned potential PET-MAD choosing the steps, 2 runs (11 atoms): 18 to 56 s each on 8 vCPUs (AMD EPYC, Intel Xeon).", "r²SCAN+rVV10 single point of a molecule in our DFT code, with a search for lower electronic states, 2 runs (11 atoms): 28 to 99 s each on 8 vCPUs (AMD EPYC, Intel Xeon).", "rev-vdW-DF2 single point in our DFT code, with a search for lower electronic states, 2 runs (112 to 132 atoms): 34 to 108 s each on 16 vCPUs (AMD EPYC, Intel Xeon).", "RPBE single point in our DFT code, with a search for lower electronic states, 2 runs (112 to 132 atoms): 29 s each on 16 vCPUs (AMD EPYC).", "HSE06-D3(BJ) single point in our DFT code, with a search for lower electronic states (132 atoms): 23 s on one H100.", "ωB97M-V single point in our DFT code, with a search for lower electronic states (132 atoms): 31 s on one H100.", "rev-vdW-DF2 single point of a molecule in our DFT code, with a search for lower electronic states (31 atoms): 30 s on 16 vCPUs (AMD EPYC).", "RPBE single point of a molecule in our DFT code, with a search for lower electronic states (31 atoms): 13 s on 16 vCPUs (AMD EPYC).", "HSE06-D3(BJ) single point of a molecule in our DFT code, with a search for lower electronic states (31 atoms): 15 s on one H100.", "ωB97M-V single point of a molecule in our DFT code, with a search for lower electronic states (31 atoms): 27 s on one H100.", "rev-vdW-DF2 single point of a molecule in our DFT code, with a search for lower electronic states (11 atoms): 16 s on 8 vCPUs (AMD EPYC).", "RPBE single point of a molecule in our DFT code, with a search for lower electronic states (11 atoms): 11 s on 8 vCPUs (AMD EPYC).", "HSE06-D3(BJ) single point of a molecule in our DFT code, with a search for lower electronic states (11 atoms): 23 s on 8 vCPUs (AMD EPYC).", "ωB97M-V single point of a molecule in our DFT code, with a search for lower electronic states (11 atoms): 77 s on 8 vCPUs (AMD EPYC).", "HSE06-D3(BJ) single point in our DFT code, with a search for lower electronic states (112 atoms): 18 s on one H200.", "ωB97M-V single point in our DFT code, with a search for lower electronic states (112 atoms): 29 s on one H200.", "rev-vdW-DF2 single points on 4 structures in our DFT code, with a search for lower electronic states (143 atoms): 182 s on 16 vCPUs (AMD EPYC).", "RPBE single points on 4 structures in our DFT code, with a search for lower electronic states (143 atoms): 212 s on 16 vCPUs (Intel Xeon).", "HSE06-D3(BJ) single points on 4 structures in our DFT code, with a search for lower electronic states (143 atoms): 54 s on one H100.", "ωB97M-V single points on 4 structures in our DFT code, with a search for lower electronic states (143 atoms): 126 s on one H100.", "r²SCAN+rVV10 force constants by finite differences in our DFT code, 6 runs (31 to 143 atoms): 117 to 2,472 s each on 16 vCPUs (AMD EPYC, Intel Xeon).", "r²SCAN+rVV10 force constants by finite differences in our DFT code (11 atoms): 235 s on 8 vCPUs (AMD EPYC)."]}